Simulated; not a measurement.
{"formula": "C", "space_group": "Fd-3m", "property": "the optical frequencies, with the atoms that move in each", "method": {"name": "lattice dynamics at Γ, starting from the crystal as relaxed in rVV10", "program": "VASP 6.6.1", "run_in": "rVV10", "as_run": ["VASP calculated the vibrations at Γ from displacements in rVV10, for the relaxed crystal."], "in_general": "The harmonic frequencies at the zone centre of the primitive cell are calculated in the ground state's own method and magnetic order, for a metal or an insulator. They leave out the longitudinal shift, anharmonicity and the rest of the zone, so they can't show that a crystal is stable. Against 15 or more crystals' measurements, r²SCAN's and HSE06's highest frequency was typically 2 or 3% off, more if soft. Our DFT code gives the force constants, or VASP the forces on displaced atoms, from which our own scripts take them. The scripts impose the crystal's symmetry and the acoustic sum rule, and find the modes."}, "notes": ["VASP calculated the vibrations at Γ from displacements in rVV10, for the relaxed crystal."], "structure": {"origin_choice": 2, "cell": {"a": 3.581}, "sites": [["C", "8a", 0.125, 0.125, 0.125]], "relaxed_in": "rVV10", "starting_structure": "a measured one from the Crystallography Open Database"}, "values": {"lowest_optical_vibration_at_Γ_in_cm⁻¹": 1283, "highest_vibration_at_Γ_without_the_longitudinal_shift_in_cm⁻¹": 1283}, "notes_on_the_results": {"notes": ["Optical vibrations at Γ in cm⁻¹: 1283 (×3).", "The root mean square of all the frequencies at Γ, with the three acoustic ones as zero, is 907 cm⁻¹."]}, "run_times": {"this_calculation": ["VASP, rVV10 forces in one displaced cell for Γ phonons (2 atoms, 9×9×9 k-mesh): 15 s on 16 vCPUs (AMD EPYC)."]}}